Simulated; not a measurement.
{"material": "amorphous La₂O₃", "defect": "interstitial Co", "method": "These results are calculated by density functional theory, in the hybrid HSE06 unless a key names another functional. The film is modelled by 6 periodic cells, with no surface, which were chosen from 9 for a low energy and a wide gap. First the learned potential PET-MAD-S 1.6 quenched them from the melt at about 400 K/ps, with springs to keep hot anions from pairing. r²SCAN then aged each by keeping whichever of over 100 local disturbances lowered it, and r²SCAN+rVV10 relaxed it to zero stress. Plain r²SCAN then relaxed its atoms once more. Each site is a random hollow of a cell. The film only relaxes about the defect, and isn't melted or annealed with it, so an impurity that was there during growth may be bonded otherwise. The search can move the defect by a bond or more, and to another place at each charge. Our plane-wave PAW DFT code relaxed each charge at fixed volume and spin, first in r²SCAN (500 eV) from distorted starts and from the neighbouring charges' structures, and then in HSE06 (450 eV) from the best of those, at Γ. Spin–orbit coupling and zero-point motion are left out. Charged cells have Kumagai and Oba's correction, and vertical levels that of Gake et al., both in our own code, with the film's dielectric constants from perturbation theory in r²SCAN, at Γ in one to three of its cells.", "known_error": "In our tests, mostly on vacancies, H and main-group guests in oxides and nitrides, a site's thermodynamic level in HSE06 moved by 0.05 eV in VASP at the same structures (root mean square), by 0.2 in a cell four times as large, and by 0.2 with 60% more starts, which moved a mean of six sites by 0.1. Most hardly moved, and a few by 1 eV or more. Those starts moved HSE06's vertical levels by 0.4 eV, and formation energies in both HSE06 and r²SCAN by 0.2, apart from two sites in Si₃N₄. Where we compared them, HSE06's gaps of such cells lay from about 1.5 eV under measured ones (SiO₂ and AlN) to about 1 over (Nb₂O₅), so whether a level near an edge is in a real film's gap isn't settled.", "check_against_measurements": "In HSE06, eleven vertical levels in amorphous oxides were 0.9 eV from measured absorption, photoemission and detrapping energies (root mean square), which misses our bar of 0.6, though an absorption also has the attraction that these leave out. The error in a change was 1.2 eV, against 2.1 for predicting none. HSE06's thermodynamic levels in two silicate glasses failed against redox potentials in melts: under 80% of pairs were in order, and changes were worse than predicting none. A melt compensates each charge and these cells don't, and the errors follow the defect's charge, by about 1 eV for each unit.", "definitions": "A level is the Fermi level at which two relaxed charges are equal in energy, whatever barrier lies between them. A vertical level keeps the atoms of its first charge, and has no attraction between electron and hole. Each method's edges are its own highest filled and lowest empty levels of the same cell with nothing added. They can be tail states, and they and the film's own traps can lie on the miscoordinated atoms that a fast quench leaves. U is the level at which a charge gains an electron less that at which it loses one. It is given only at sites where every carrier is on or beside the defect, and the spin on the Co changes in both steps with no bond between anions made or broken, so its mean needn't be the difference of the mean levels. A carrier counts as spread if under about half of it lies in a sphere of 15 atoms' volume. So small a cell can't hold a shallow, hydrogen-like state. A state with no unpaired electron is spin-restricted. Each method has its own state of each charge, which is the lowest that it found, except that one with a spread carrier has to be 0.7 eV lower to count, and one with a carrier trapped elsewhere 0.5 eV. Charges that weren't tried can be lower, as the film itself can trap further carriers. A bond is any contact within 0.45 Å of the covalent radii's sum that no third atom bridges at over 80°. Formation energies have the Fermi level at the method's own valence edge, and exchange atoms with fcc Co. They leave out what the glass itself gained, where undoing the defect shows a gain. If the Co held all the change, its formal valence would be the charge. An atom's spin or share is that in its Voronoi cell.", "charges_tried": ["+4", "+3", "+2", "+1", "0"], "site": "1 of 6", "place_angstrom": [4.06, 6.09, 8.23], "the_host_cells_atoms_by_number_of_bonds_in_r2scan": {"La": {"5": 2, "6": 22, "7": 17, "8": 1}, "O": {"3": 2, "4": 44, "5": 15, "6": 2}}, "structure_before_relaxing_made_from_the_r2scan_host": {"lattice_angstrom": [[12.027, 0.23, 0.23], [0.225, 12.414, -0.317], [0.245, -0.328, 12.133]], "positions_angstrom": {"La1": [8.21, 11.82, 6.51], "La2": [6.06, 0.1, 10.28], "La3": [2.31, 11.12, 9.7], "La4": [4.23, 10.18, 3.52], "La5": [5.82, 3.58, 11.82], "La6": [10.24, 11.91, 10.28], "La7": [8.06, 4.83, 2.61], "La8": [2.68, 5.59, 10.48], "La9": [1.64, 2.22, 10.28], "La10": [10.46, 7.85, 5.32], "La11": [8.44, 8.94, 8.68], "La12": [3.69, 0.41, 1.14], "La13": [8.68, 6.9, 11.78], "La14": [6.08, 7.59, 5.55], "La15": [1.89, 1.33, 4.78], "La16": [4.69, 2.47, 7.89], "La17": [1.86, 6.72, 3.96], "La18": [10.92, 2.04, 8.06], "La19": [7.89, 3.05, 5.91], "La20": [10.48, 9.98, 0.78], "La21": [12.02, 8.44, 9.94], "La22": [5.65, 0.74, 4.33], "La23": [10.21, 0.74, 4.25], "La24": [6.44, 10.21, 0.36], "La25": [6.69, 5.4, 8.74], "La26": [4.8, 11.11, 6.89], "La27": [12.77, 10.44, 3.64], "La28": [10.15, 3.08, 11.61], "La29": [5.02, 7.0, 1.94], "La30": [11.16, 4.2, 4.68], "La31": [8.05, 9.98, 3.64], "La32": [2.45, 8.18, 7.1], "La33": [12.13, 0.87, 1.32], "La34": [2.09, 3.74, 1.67], "La35": [11.43, 6.48, 1.63], "La36": [10.75, 5.68, 8.29], "La37": [7.64, 1.15, 1.41], "La38": [1.79, 4.49, 6.97], "La39": [4.96, 8.41, 9.93], "La40": [-0.36, 10.62, 6.63], "La41": [4.68, 4.27, 4.52], "La42": [2.13, 8.89, 0.52], "O43": [6.67, 15.31, 3.55], "O44": [10.18, 0.83, 12.66], "O45": [6.18, 3.08, 9.66], "O46": [8.02, 11.68, 11.45], "O47": [12.71, 5.19, 3.24], "O48": [3.74, 9.72, 8.36], "O49": [10.08, 10.51, 5.04], "O50": [8.19, 8.41, 5.53], "O51": [3.61, -0.27, 5.23], "O52": [4.93, 5.98, 10.16], "O53": [11.24, 11.61, 2.31], "O54": [4.13, 9.05, 5.65], "O55": [0.99, 9.72, 8.24], "O56": [7.79, 3.27, 0.75], "O57": [0.81, 8.76, 5.38], "O58": [8.37, 9.17, 1.33], "O59": [9.26, 3.05, 3.93], "O60": [9.66, 4.15, 6.99], "O61": [2.84, 3.67, 8.86], "O62": [6.36, 1.2, 6.61], "O63": [0.34, 0.31, 9.21], "O64": [3.15, 6.08, 5.79], "O65": [12.26, -0.14, 5.5], "O66": [0.18, 1.83, 3.12], "O67": [6.65, 5.93, 0.74], "O68": [6.82, 10.91, 8.23], "O69": [5.76, 1.3, 12.34], "O70": [12.46, 2.97, 6.36], "O71": [11.65, 3.73, 9.54], "O72": [9.92, 6.11, 3.69], "O73": [10.47, 8.05, 7.76], "O74": [12.19, 3.25, 0.33], "O75": [6.25, 5.93, 3.83], "O76": [5.4, -0.7, 2.39], "O77": [9.75, 11.13, 8.1], "O78": [3.37, 2.08, 2.91], "O79": [2.57, 8.07, 10.4], "O80": [2.37, 11.26, 1.96], "O81": [3.37, 2.91, 5.96], "O82": [1.17, 6.3, 8.57], "O83": [11.95, 6.03, 6.03], "O84": [6.0, 8.74, 3.21], "O85": [3.52, 5.35, 2.78], "O86": [7.18, 8.46, 10.69], "O87": [1.92, 6.2, 12.65], "O88": [3.96, 0.41, 8.9], "O89": [8.23, 12.45, 3.33], "O90": [9.57, 5.42, 0.74], "O91": [2.79, 8.46, 2.81], "O92": [9.47, 1.61, 9.86], "O93": [2.41, 12.83, 11.41], "O94": [6.44, 10.93, 5.06], "O95": [6.06, 4.38, 6.74], "O96": [6.32, 7.57, 7.95], "O97": [8.83, 6.16, 9.56], "O98": [11.71, 8.67, 2.54], "O99": [3.4, 3.55, 11.76], "O100": [4.47, 8.76, 0.38], "O101": [9.95, 9.49, 10.46], "O102": [0.57, 10.22, 11.31], "O103": [11.13, 7.52, 11.95], "O104": [4.73, -1.43, 11.38], "O105": [9.4, 1.2, 6.42], "Co106": [4.06, 6.09, 8.23]}}, "gap_in_hse06_ev": 4.92, "gap_in_r2scan_ev": 3.86, "levels": [{"charges": "+4/+3", "above_valence_edge_in_hse06_ev": 0.52, "below_conduction_edge_in_hse06_ev": 4.4, "above_valence_edge_in_r2scan_ev": 0.33}, {"charges": "+3/+2", "above_valence_edge_in_hse06_ev": 1.57, "below_conduction_edge_in_hse06_ev": 3.35, "above_valence_edge_in_r2scan_ev": 1.18}, {"charges": "+2/+1", "above_valence_edge_in_hse06_ev": 3.46, "below_conduction_edge_in_hse06_ev": 1.46, "above_valence_edge_in_r2scan_ev": 2.52}, {"charges": "+1/0", "above_valence_edge_in_hse06_ev": 4.06, "below_conduction_edge_in_hse06_ev": 0.87, "above_valence_edge_in_r2scan_ev": 2.97}], "vertical_levels": [{"from_charge": "+4", "to_charge": "+3", "above_valence_edge_in_hse06_ev": 1.63, "below_conduction_edge_in_hse06_ev": 3.29}, {"from_charge": "+3", "to_charge": "+2", "above_valence_edge_in_hse06_ev": 2.78, "below_conduction_edge_in_hse06_ev": 2.14}, {"from_charge": "+2", "to_charge": "+3", "above_valence_edge_in_hse06_ev": 0.39, "below_conduction_edge_in_hse06_ev": 4.53}, {"from_charge": "+1", "to_charge": "+2", "above_valence_edge_in_hse06_ev": 1.21, "below_conduction_edge_in_hse06_ev": 3.71}, {"from_charge": "0", "to_charge": "+1", "above_valence_edge_in_hse06_ev": 2.74, "below_conduction_edge_in_hse06_ev": 2.19}], "u_by_charge_in_hse06_ev": {"+3": 1.05, "+2": 1.89, "+1": 0.6}, "states_in_hse06": [{"charge": "+4", "unpaired_electrons": 5, "carriers": "on or beside the defect", "lowest_of_the_charges_tried_at_fermi_levels": "below 0.52 eV", "formation_energy_in_r2scan_ev": -4.46, "correction_included_in_hse06_ev": 1.57, "bonds_of_the_added_Co": "O at 1.76, O at 1.78, O at 1.78, O at 1.80 Å", "atoms_with_most_spin": [{"atom": "Co106", "spin": 3.25}, {"atom": "O52", "spin": 0.5, "from_the_added_atom_angstrom": 1.8, "bonds": "Co at 1.78, La at 2.68, La at 2.69, La at 2.72 Å"}, {"atom": "O95", "spin": 0.42, "from_the_added_atom_angstrom": 1.8, "bonds": "Co at 1.78, La at 2.57, La at 2.57, La at 2.66 Å"}, {"atom": "O96", "spin": 0.41, "from_the_added_atom_angstrom": 1.8, "bonds": "Co at 1.76, La at 2.50, La at 2.50, La at 2.56 Å"}], "other_minima": [{"uncorrected_energy_over_this_in_hse06_ev": 0.34, "unpaired_electrons": 3}], "unpaired_electrons_tried_in_either_method": [1, 3, 5], "starts": {"HSE06": 2, "r²SCAN": 41}, "largest_force_ev_per_angstrom": 0.026, "relaxed_positions_of_atoms_that_moved_over_0.15_angstrom": {"La1": [8.31, 11.94, 6.45], "La2": [5.95, 0.08, 10.4], "La3": [2.63, 10.91, 9.91], "La4": [4.23, 10.21, 3.71], "La6": [10.25, 12.27, 10.13], "La8": [2.14, 5.3, 10.42], "La9": [1.76, 1.94, 10.23], "La10": [10.24, 7.82, 5.6], "La11": [8.61, 9.31, 8.72], "La12": [3.67, 0.43, 1.3], "La13": [8.57, 6.69, 11.73], "La15": [1.92, 1.21, 4.65], "La16": [4.66, 2.13, 7.73], "La17": [1.79, 6.86, 4.06], "La18": [11.11, 2.06, 7.87], "La19": [7.89, 3.13, 5.71], "La20": [10.44, 10.07, 0.63], "La25": [7.93, 3.69, 9.07], "La26": [4.9, 10.96, 7.0], "La28": [10.21, 3.27, 11.75], "La29": [5.08, 7.06, 2.12], "La32": [2.73, 7.98, 7.37], "La34": [1.96, 3.94, 1.56], "La35": [11.23, 6.71, 1.75], "La36": [10.9, 5.68, 8.38], "La39": [5.12, 7.92, 10.08], "La40": [-0.17, 10.5, 6.64], "La41": [4.46, 4.14, 4.27], "La42": [2.14, 8.52, 0.48], "O45": [6.08, 2.38, 9.76], "O47": [12.62, 5.39, 3.21], "O48": [4.1, 9.5, 8.66], "O49": [9.88, 10.28, 5.1], "O50": [8.04, 8.23, 6.44], "O51": [3.75, -0.19, 5.48], "O52": [5.98, 5.38, 9.93], "O54": [4.15, 9.03, 5.8], "O55": [1.29, 9.67, 8.25], "O57": [0.61, 8.7, 5.23], "O60": [9.52, 4.07, 7.31], "O61": [3.62, 4.25, 8.6], "O62": [6.49, 1.38, 6.52], "O63": [0.19, 0.41, 9.33], "O64": [3.06, 5.96, 5.66], "O67": [6.57, 5.87, 0.87], "O68": [6.97, 11.14, 8.22], "O69": [5.73, 1.3, 12.53], "O70": [12.45, 2.95, 6.17], "O71": [12.47, 3.76, 9.11], "O72": [9.79, 6.29, 3.86], "O73": [10.49, 8.02, 8.09], "O74": [12.27, 3.24, 0.15], "O75": [6.19, 5.8, 4.02], "O76": [5.4, -0.86, 2.46], "O77": [9.93, 11.35, 7.98], "O78": [3.28, 2.33, 2.89], "O79": [2.83, 7.47, 10.38], "O80": [2.42, 11.71, 2.57], "O83": [11.83, 5.93, 6.14], "O84": [6.05, 8.67, 3.51], "O85": [3.46, 5.46, 2.65], "O86": [7.37, 8.43, 10.52], "O87": [1.59, 5.96, 12.53], "O88": [3.78, 0.31, 8.97], "O90": [9.52, 5.45, 0.97], "O92": [9.46, 2.08, 9.71], "O95": [6.18, 4.26, 7.27], "O96": [4.92, 6.86, 7.83], "O97": [9.32, 5.12, 10.18], "O98": [11.96, 8.86, 2.08], "O99": [3.36, 3.55, 11.61], "O100": [4.65, 8.53, 0.3], "O101": [10.3, 9.96, 10.4], "O102": [1.07, 9.77, 11.41], "O103": [10.82, 7.52, 11.81], "O104": [4.58, -1.41, 11.59], "O105": [9.41, 1.4, 6.31], "Co106": [5.15, 5.19, 8.37]}}, {"charge": "+3", "unpaired_electrons": 4, "carriers": "on or beside the defect", "lowest_of_the_charges_tried_at_fermi_levels": "above 0.52 eV and below 1.57 eV", "formation_energy_in_r2scan_ev": -4.12, "correction_included_in_hse06_ev": 0.93, "bonds_of_the_added_Co": "O at 1.84, O at 1.85, O at 1.85, O at 1.93 Å", "atoms_with_most_spin": [{"atom": "Co106", "spin": 3.08}, {"atom": "O52", "spin": 0.27, "from_the_added_atom_angstrom": 1.8, "bonds": "Co at 1.85, La at 2.47, La at 2.60, La at 2.64 Å"}, {"atom": "O96", "spin": 0.23, "from_the_added_atom_angstrom": 1.8, "bonds": "Co at 1.84, La at 2.47, La at 2.48, La at 2.50 Å"}, {"atom": "O95", "spin": 0.22, "from_the_added_atom_angstrom": 1.9, "bonds": "Co at 1.85, La at 2.53, La at 2.57, La at 2.59 Å"}], "other_minima": [{"uncorrected_energy_over_this_in_hse06_ev": 0.32, "unpaired_electrons": 4}, {"uncorrected_energy_over_this_in_hse06_ev": 0.41, "unpaired_electrons": 2}], "unpaired_electrons_tried_in_either_method": [0, 2, 4], "starts": {"HSE06": 3, "r²SCAN": 40}, "largest_force_ev_per_angstrom": 0.017, "relaxed_positions_of_atoms_that_moved_over_0.15_angstrom": {"La1": [8.32, 11.94, 6.45], "La2": [5.95, 0.12, 10.39], "La3": [2.58, 10.99, 9.86], "La4": [4.24, 10.21, 3.69], "La6": [10.31, 12.26, 10.14], "La8": [2.5, 5.47, 10.45], "La9": [1.76, 2.07, 10.24], "La10": [10.24, 7.81, 5.64], "La11": [8.63, 9.31, 8.74], "La13": [8.6, 6.75, 11.79], "La14": [6.06, 7.47, 5.69], "La15": [1.92, 1.22, 4.63], "La16": [4.66, 2.17, 7.72], "La17": [1.81, 6.87, 4.06], "La18": [11.11, 2.04, 7.86], "La19": [7.86, 3.16, 5.74], "La20": [10.44, 10.11, 0.63], "La23": [10.23, 0.88, 4.19], "La25": [7.94, 3.67, 9.05], "La26": [4.91, 11.0, 6.99], "La28": [10.19, 3.28, 11.76], "La29": [5.08, 7.07, 2.11], "La32": [2.75, 8.02, 7.37], "La34": [1.94, 3.91, 1.59], "La35": [11.31, 6.73, 1.71], "La36": [10.93, 5.66, 8.45], "La39": [5.08, 8.04, 10.06], "La40": [-0.18, 10.49, 6.63], "La41": [4.47, 4.15, 4.28], "La42": [2.13, 8.69, 0.51], "O45": [6.08, 2.46, 9.82], "O47": [12.62, 5.41, 3.23], "O48": [4.06, 9.6, 8.6], "O49": [9.88, 10.26, 5.12], "O50": [8.05, 8.21, 6.47], "O51": [3.75, -0.2, 5.42], "O52": [5.1, 5.57, 10.24], "O55": [1.26, 9.69, 8.25], "O57": [0.61, 8.7, 5.23], "O60": [9.53, 4.07, 7.33], "O61": [3.47, 4.05, 8.59], "O62": [6.5, 1.38, 6.5], "O63": [0.23, 0.4, 9.34], "O64": [3.07, 5.96, 5.67], "O66": [0.14, 1.95, 3.02], "O67": [6.6, 5.9, 0.9], "O68": [6.97, 11.15, 8.23], "O69": [5.73, 1.32, 12.53], "O70": [12.45, 2.94, 6.15], "O71": [12.34, 3.71, 9.08], "O72": [9.81, 6.3, 3.87], "O73": [10.53, 8.02, 8.13], "O74": [12.23, 3.25, 0.17], "O75": [6.2, 5.8, 4.05], "O76": [5.4, -0.84, 2.44], "O77": [9.94, 11.37, 7.99], "O78": [3.29, 2.32, 2.89], "O79": [2.74, 7.79, 10.38], "O80": [2.39, 11.68, 2.5], "O83": [11.8, 5.93, 6.2], "O84": [6.06, 8.67, 3.51], "O85": [3.48, 5.44, 2.65], "O86": [7.38, 8.42, 10.52], "O87": [1.68, 6.08, 12.53], "O88": [3.8, 0.32, 8.95], "O90": [9.56, 5.47, 0.98], "O92": [9.44, 2.06, 9.7], "O95": [6.16, 4.24, 7.34], "O96": [4.93, 6.94, 7.85], "O97": [9.22, 5.15, 10.19], "O98": [11.95, 8.9, 2.09], "O100": [4.63, 8.59, 0.35], "O101": [10.28, 9.95, 10.4], "O102": [0.96, 9.94, 11.45], "O103": [10.84, 7.55, 11.82], "O104": [4.59, -1.39, 11.57], "O105": [9.39, 1.42, 6.29], "Co106": [5.02, 5.2, 8.44]}}, {"charge": "+2", "unpaired_electrons": 3, "carriers": "on or beside the defect", "lowest_of_the_charges_tried_at_fermi_levels": "above 1.57 eV and below 3.46 eV", "formation_energy_in_r2scan_ev": -2.95, "correction_included_in_hse06_ev": 0.48, "bonds_of_the_added_Co": "O at 1.91, O at 1.97, O at 1.97, O at 2.11 Å", "atoms_with_most_spin": [{"atom": "Co106", "spin": 2.67}], "other_minima": [{"uncorrected_energy_over_this_in_hse06_ev": 0.16, "unpaired_electrons": 3}], "unpaired_electrons_tried_in_either_method": [1, 3], "starts": {"HSE06": 2, "r²SCAN": 25}, "largest_force_ev_per_angstrom": 0.041, "relaxed_positions_of_atoms_that_moved_over_0.15_angstrom": {"La1": [8.32, 11.91, 6.42], "La3": [2.63, 10.97, 9.88], "La4": [4.24, 10.19, 3.69], "La5": [5.66, 3.6, 11.86], "La6": [10.29, 12.26, 10.12], "La8": [2.55, 5.44, 10.48], "La9": [1.76, 2.09, 10.22], "La10": [10.23, 7.8, 5.64], "La11": [8.64, 9.3, 8.74], "La13": [8.61, 6.76, 11.81], "La14": [6.05, 7.44, 5.73], "La15": [1.91, 1.21, 4.64], "La16": [4.68, 2.19, 7.73], "La17": [1.8, 6.85, 4.09], "La18": [11.07, 2.04, 7.86], "La19": [7.84, 3.13, 5.74], "La20": [10.44, 10.11, 0.62], "La21": [12.16, 8.51, 9.99], "La23": [10.23, 0.88, 4.17], "La25": [7.9, 3.7, 9.03], "La26": [4.92, 10.99, 6.99], "La28": [10.19, 3.28, 11.73], "La29": [5.07, 7.06, 2.12], "La32": [2.8, 7.98, 7.4], "La34": [1.92, 3.88, 1.62], "La35": [11.32, 6.72, 1.71], "La36": [10.92, 5.66, 8.45], "La39": [5.11, 7.94, 10.04], "La40": [-0.17, 10.47, 6.64], "La41": [4.47, 4.14, 4.3], "La42": [2.14, 8.68, 0.5], "O45": [6.07, 2.47, 9.83], "O47": [12.61, 5.4, 3.25], "O48": [4.1, 9.59, 8.62], "O49": [9.83, 10.23, 5.1], "O50": [8.04, 8.17, 6.53], "O51": [3.73, -0.23, 5.41], "O52": [5.02, 5.55, 10.36], "O55": [1.29, 9.69, 8.25], "O57": [0.57, 8.69, 5.21], "O60": [9.53, 4.06, 7.32], "O61": [3.29, 3.86, 8.69], "O62": [6.49, 1.3, 6.47], "O63": [0.21, 0.42, 9.33], "O64": [3.06, 5.93, 5.68], "O66": [0.16, 1.95, 3.0], "O67": [6.62, 5.91, 0.92], "O68": [6.99, 11.14, 8.22], "O69": [5.74, 1.32, 12.53], "O70": [12.44, 2.93, 6.16], "O71": [12.24, 3.71, 9.1], "O72": [9.8, 6.29, 3.87], "O73": [10.56, 8.05, 8.12], "O74": [12.22, 3.25, 0.17], "O75": [6.2, 5.79, 4.06], "O76": [5.4, -0.86, 2.43], "O77": [9.95, 11.36, 7.97], "O78": [3.29, 2.3, 2.91], "O79": [2.74, 7.79, 10.38], "O80": [2.4, 11.67, 2.48], "O83": [11.79, 5.93, 6.21], "O84": [6.06, 8.65, 3.51], "O86": [7.39, 8.4, 10.51], "O87": [1.7, 6.07, 12.55], "O88": [3.83, 0.28, 8.95], "O90": [9.57, 5.46, 0.98], "O92": [9.39, 2.05, 9.69], "O95": [6.21, 4.12, 7.3], "O96": [4.91, 6.94, 7.83], "O97": [9.21, 5.18, 10.18], "O98": [11.93, 8.9, 2.08], "O100": [4.63, 8.59, 0.37], "O101": [10.3, 9.95, 10.4], "O102": [0.98, 9.94, 11.46], "O103": [10.86, 7.55, 11.82], "O104": [4.59, -1.37, 11.57], "O105": [9.38, 1.39, 6.27], "Co106": [4.96, 5.13, 8.44]}}, {"charge": "+1", "unpaired_electrons": 2, "carriers": "on or beside the defect", "lowest_of_the_charges_tried_at_fermi_levels": "above 3.46 eV and below 4.06 eV", "formation_energy_in_r2scan_ev": -0.43, "correction_included_in_hse06_ev": 0.21, "bonds_of_the_added_Co": "O at 1.76, O at 1.77, La at 3.31 Å", "atoms_with_most_spin": [{"atom": "Co106", "spin": 1.94}], "other_minima": [{"uncorrected_energy_over_this_in_hse06_ev": 0.1, "unpaired_electrons": 2}, {"uncorrected_energy_over_this_in_hse06_ev": 0.36, "unpaired_electrons": 2}], "unpaired_electrons_tried_in_either_method": [0, 2, 4], "starts": {"HSE06": 3, "r²SCAN": 26}, "largest_force_ev_per_angstrom": 0.02, "relaxed_positions_of_atoms_that_moved_over_0.15_angstrom": {"La1": [8.32, 11.83, 6.35], "La3": [2.86, 10.66, 10.05], "La4": [4.18, 10.19, 3.72], "La6": [10.11, 12.3, 10.04], "La8": [2.34, 5.31, 10.35], "La9": [1.6, 1.78, 10.01], "La10": [10.29, 7.95, 5.61], "La11": [8.63, 9.29, 8.74], "La12": [3.7, 0.47, 1.3], "La13": [8.47, 6.56, 11.64], "La15": [1.9, 1.21, 4.61], "La16": [4.65, 2.13, 7.79], "La17": [1.74, 6.82, 4.19], "La18": [10.93, 2.12, 7.79], "La19": [7.86, 3.02, 5.66], "La20": [10.42, 10.1, 0.57], "La23": [10.25, 0.85, 4.14], "La25": [7.78, 3.92, 9.0], "La26": [4.95, 10.87, 7.04], "La28": [10.28, 3.3, 11.6], "La29": [5.02, 7.02, 2.16], "La30": [11.17, 4.35, 4.6], "La31": [7.98, 10.12, 3.47], "La32": [2.81, 7.85, 7.5], "La34": [1.99, 4.03, 1.53], "La35": [11.21, 6.73, 1.7], "La36": [10.9, 5.68, 8.33], "La38": [1.82, 4.27, 6.99], "La39": [5.19, 7.52, 10.16], "La40": [0.02, 10.67, 6.83], "La41": [4.48, 4.14, 4.34], "La42": [2.07, 8.52, 0.54], "O44": [10.27, 0.92, 12.45], "O45": [6.08, 2.43, 9.74], "O47": [12.59, 5.43, 3.18], "O48": [4.4, 9.21, 8.66], "O49": [9.82, 10.24, 4.88], "O50": [8.07, 8.29, 6.5], "O51": [3.68, -0.3, 5.47], "O52": [3.97, 6.16, 8.67], "O53": [11.19, 11.73, 2.19], "O54": [4.19, 8.9, 5.81], "O55": [1.48, 9.66, 8.31], "O57": [0.55, 8.81, 5.28], "O58": [8.32, 9.37, 1.3], "O59": [9.31, 3.11, 3.81], "O60": [9.49, 4.11, 7.15], "O61": [2.9, 3.27, 8.84], "O62": [6.46, 1.22, 6.45], "O63": [0.04, 0.29, 8.99], "O64": [3.04, 5.88, 5.75], "O67": [6.62, 5.88, 1.06], "O68": [7.03, 11.16, 8.22], "O69": [5.79, 1.29, 12.53], "O70": [12.44, 2.98, 6.13], "O71": [12.09, 3.69, 9.13], "O72": [9.78, 6.34, 3.85], "O73": [10.53, 8.05, 8.1], "O74": [12.36, 3.21, 0.07], "O75": [6.2, 5.81, 4.04], "O76": [5.36, -0.92, 2.46], "O77": [9.95, 11.26, 7.89], "O78": [3.28, 2.32, 2.88], "O79": [2.69, 7.73, 10.45], "O80": [2.4, 11.71, 2.53], "O84": [6.04, 8.64, 3.47], "O85": [3.39, 5.49, 2.81], "O86": [7.36, 8.43, 10.51], "O87": [1.54, 5.97, 12.47], "O88": [3.89, 0.09, 8.96], "O90": [9.54, 5.42, 0.92], "O92": [9.32, 2.12, 9.66], "O93": [2.48, 12.66, 11.43], "O95": [6.23, 4.07, 6.99], "O96": [6.63, 5.44, 10.39], "O97": [9.46, 5.12, 10.12], "O98": [11.9, 8.88, 2.1], "O99": [3.64, 4.01, 11.87], "O100": [4.63, 8.45, 0.31], "O101": [10.36, 10.02, 10.36], "O102": [1.04, 9.85, 11.5], "O103": [10.81, 7.58, 11.78], "O104": [4.64, -1.37, 11.62], "O105": [9.36, 1.31, 6.23], "Co106": [5.17, 5.26, 7.74]}}, {"charge": "0", "unpaired_electrons": 1, "carriers": "on or beside the defect", "lowest_of_the_charges_tried_at_fermi_levels": "above 4.06 eV", "formation_energy_in_r2scan_ev": 2.54, "bonds_of_the_added_Co": "O at 2.00, O at 2.04, O at 2.22, La at 2.88, La at 2.97 Å", "atoms_with_most_spin": [{"atom": "Co106", "spin": 1.55}, {"atom": "La32", "spin": -0.18, "from_the_added_atom_angstrom": 3.0, "bonds": "O at 2.33, O at 2.36, O at 2.37, O at 2.63, O at 2.81, O at 2.92, Co at 2.97, O at 3.06 Å"}], "other_minima": [{"uncorrected_energy_over_this_in_hse06_ev": 0.1, "unpaired_electrons": 1}, {"uncorrected_energy_over_this_in_hse06_ev": 0.15, "unpaired_electrons": 3}], "unpaired_electrons_tried_in_either_method": [1, 3], "starts": {"HSE06": 3, "r²SCAN": 28}, "largest_force_ev_per_angstrom": 0.028, "relaxed_positions_of_atoms_that_moved_over_0.15_angstrom": {"La3": [2.65, 10.95, 9.87], "La6": [10.35, 12.14, 10.21], "La8": [2.78, 5.41, 10.34], "La9": [1.52, 2.09, 10.26], "La10": [10.44, 7.79, 5.53], "La11": [8.61, 9.26, 8.85], "La13": [8.61, 6.8, 11.91], "La16": [4.57, 2.34, 7.81], "La17": [1.94, 6.84, 4.09], "La21": [12.17, 8.4, 9.98], "La25": [7.07, 4.85, 8.78], "La28": [10.06, 3.26, 11.57], "La32": [2.62, 8.15, 7.27], "La33": [12.1, 1.05, 1.39], "La34": [2.07, 3.97, 1.6], "La36": [10.68, 5.61, 8.5], "La38": [1.64, 4.4, 7.02], "La39": [5.13, 7.91, 9.85], "La40": [-0.2, 10.64, 6.65], "La42": [2.18, 8.63, 0.44], "O45": [6.11, 2.73, 9.66], "O47": [12.73, 5.41, 3.31], "O48": [4.03, 9.57, 8.47], "O50": [8.24, 8.54, 5.61], "O52": [5.21, 5.56, 10.3], "O55": [1.17, 9.73, 8.29], "O57": [0.69, 8.7, 5.3], "O60": [9.15, 4.24, 7.36], "O61": [2.74, 3.49, 8.83], "O63": [0.16, 0.36, 9.18], "O64": [3.19, 5.97, 5.91], "O67": [6.66, 5.89, 0.93], "O70": [12.31, 2.96, 6.32], "O72": [9.94, 6.23, 3.8], "O73": [10.35, 7.94, 8.02], "O77": [9.88, 11.24, 8.03], "O78": [3.28, 2.28, 2.86], "O79": [2.72, 7.83, 10.31], "O80": [2.39, 11.63, 2.36], "O82": [1.02, 6.16, 8.69], "O83": [11.75, 5.9, 6.23], "O86": [7.34, 8.41, 10.61], "O87": [1.85, 6.02, 12.51], "O88": [3.93, 0.25, 8.9], "O90": [9.56, 5.42, 0.96], "O92": [9.37, 1.75, 9.85], "O95": [5.86, 4.18, 6.8], "O96": [6.31, 6.94, 7.91], "O97": [8.95, 5.32, 10.16], "O98": [11.89, 8.78, 2.21], "O100": [4.59, 8.6, 0.29], "O101": [10.22, 9.77, 10.43], "O102": [0.93, 9.85, 11.43], "O103": [10.94, 7.49, 11.86], "O104": [4.62, -1.31, 11.48], "Co106": [4.62, 5.95, 7.3]}}]}